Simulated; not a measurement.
{"formula": "Ca2Pd5Sn3", "space_group": "Cmc2_1", "property": "orbital make-up of the electronic states", "method": {"name": "r²SCAN, with Löwdin's projections of the states", "program": "our DFT code", "known_error": "In our tests on 61 crystals, our DFT code and VASP agreed within 0.05 eV on a centre and 1 point on a share nine times in ten, but another choice of orbitals often changes a share by 10 to 60% of itself, and typically moves a centre by 0.1 eV, or by 0.3 for an early metal's d and 0.7 for a metal's p."}, "notes": ["Our DFT code projects the states on free atoms' orbitals, made orthogonal by Löwdin's method, and our own script averages over energy, so counts and shares are approximate.", "A shell's centre is the mean energy of the middle 80% of its filled states, over all its element's atoms, and its marks are the means around their 10% and 90% points. Its count includes its share of the bonds, so a formally empty shell has one too.", "Energies are from the Fermi level, and states are counted down to −12 eV, or −17 for Sn 5s and Sn 5p. A shell may have gaps between its marks, so its centre is a mean and needn't be a level. Weight in a distant band can pull a mark far out, and the centre too.", "Densities of states are of both spins, and are converged to about 5%, except beside narrow peaks and in dips. Those at the Fermi level are averaged over about 0.1 eV, so beside a steep edge they take in its tail.", "The rest of the states lies in shells that aren't named, such as most elements' outer s, or in no orbital, as between the atoms. Most metals' empty p shells aren't projected on, so their neighbours' counts and shares take in part of that weight.", "The empty d shell of Ca is projected on for the shares, and not for the counts.", "The d shell of Ca is wide enough to take in part of the neighbours' states, so its weight at the Fermi level can be too high.", "These states are calculated without spin–orbit coupling, which would split Sn 5p."], "values": {"filled_shells": {"Pd 4d": {"electrons_per_atom": 9.4, "centre_eV": -3.01, "lower_mark_eV": -4.4, "upper_mark_eV": -1.7}, "Sn 5s": {"electrons_per_atom": 1.5, "centre_eV": -7.68, "lower_mark_eV": -9.3, "upper_mark_eV": -2.0}, "Sn 5p": {"electrons_per_atom": 2.9, "centre_eV": -3.01, "lower_mark_eV": -5.1, "upper_mark_eV": -0.4}}, "states_at_the_fermi_level_per_eV_per_atom": 0.37, "mean_states_per_eV_per_atom_in_ranges_from_the_fermi_level": {"−1.5 to 0 eV": 0.47, "−0.3 to 0 eV": 0.45, "0 to 0.3 eV": 0.37, "0 to 1.5 eV": 0.36}, "shares_at_the_fermi_level_percent": {"Sn 5p": 41, "Pd 4d": 29, "Ca 3d": 14, "Sn 5s": 4, "the rest": 12}, "states_at_the_fermi_level_per_eV_per_atom_of_its_element": {"Ca 3d": 0.25, "Pd 4d": 0.21, "Sn 5s": 0.055, "Sn 5p": 0.51}}, "structure": {"cell": {"a": 4.474, "b": 24.993, "c": 7.164}, "sites": [["Ca", "4a", 0, 0.019, 0], ["Ca", "4a", 0, 0.3215, 0.1102], ["Pd", "4a", 0, 0.0993, 0.613], ["Pd", "4a", 0, 0.1995, 0.9295], ["Pd", "4a", 0, 0.2212, 0.3458], ["Pd", "4a", 0, 0.3789, 0.5034], ["Pd", "4a", 0, 0.444, 0.8359], ["Sn", "4a", 0, 0.1197, 0.2423], ["Sn", "4a", 0, 0.2781, 0.6483], ["Sn", "4a", 0, 0.4505, 0.2141]], "relaxed_in": "r²SCAN", "starting_structure": "a calculated one from the Alexandria database"}, "ground_state": {"method": "r²SCAN", "program": "our DFT code", "energy_above_hull_meV_per_atom": 50, "magnetic_order": "none"}, "notes_on_the_results": {"notes": ["Within 1.5 eV of the Fermi level the density of states, per eV and atom and averaged over about 0.1 eV, is highest (0.54) at −0.35 eV. Within 1.5 eV of the Fermi level it is lowest (0.29) at +0.85 eV."]}, "run_times": {"this_property": ["Our DFT code, r²SCAN single point with density of states, 2 runs (20 atoms, 320 k-points, 2,025-point k-mesh for the density of states): 7.7 to 7.8 min each on 16 vCPUs (Intel Xeon).", "Of these, the runs added for the analysis of the shells (methods run: r²SCAN) used 2.1 vCPU-hours.", "Of these, the runs added for the analysis of the Fermi level (methods run: r²SCAN) used 2.0 vCPU-hours.", "A calculation may also rest on runs that weren't added for it."]}}